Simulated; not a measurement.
{"formula": "C14H10ClN3O4", "space_group": "P-1", "property": "Bader charges", "method": {"name": "r²SCAN+rVV10, with Bader's analysis of the density", "program": "our DFT code", "known_error": "In our tests on over 100 crystals, our DFT code's and VASP's mean charges of an element differed by 0.01 e in the median, and by about 0.3 e at most, in perchlorates, where our DFT code's match a calculation with all the electrons."}, "notes": ["Sites are numbered by element in the order of the structure's list, and are given only where an element's atoms differ by 0.05 e or more.", "A Bader charge is not an oxidation state: in a salt it's usually smaller, and in an alloy it also counts how the atoms share the space.", "Our own script averages the atoms' charges, and gives any maximum of the density on a bond between two like atoms of a non-metal or metalloid to those atoms."], "caution": "The crystal's structure or ground state is in some doubt; see the notes after the results.", "values": {"mean_charges_e": {"C": 0.3, "H": 0.18, "O": -0.86, "N": -0.77, "Cl": -0.24}, "charges_of_unlike_sites_e": {"C1": 0.38, "C2": 0.01, "C3": 0.0, "C4": 0.01, "C5": 0.04, "C6": -0.01, "C7": 1.5, "C8": 0.04, "C9": 1.99, "C10": 0.03, "C11": -0.03, "C12": 0.22, "C13": 0.02, "C14": 0.0, "H1": 0.11, "H2": 0.5, "H3": 0.08, "H4": 0.13, "H5": 0.11, "H6": 0.07, "H7": 0.13, "H8": 0.07, "H9": 0.53, "H10": 0.09, "O1": -1.22, "O2": -0.49, "O3": -1.26, "O4": -0.49, "N1": -1.35, "N2": -1.32, "N3": 0.36}, "mean_basin_volumes_Å3": {"C": 9.3, "H": 5.3, "O": 16.6, "N": 11.1, "Cl": 30.3}}, "structure": {"cell": {"a": 7.058, "b": 8.017, "c": 11.879, "alpha": 90, "beta": 105.76, "gamma": 102.38}, "sites": [["C", "2i", 0.0074, 0.2516, 0.0061], ["C", "2i", 0.0034, 0.3558, 0.1956], ["C", "2i", 0.0973, 0.2812, 0.1267], ["C", "2i", 0.1455, 0.8458, 0.5661], ["C", "2i", 0.1788, 0.5992, 0.8552], ["C", "2i", 0.1747, 0.6998, 0.044], ["C", "2i", 0.1948, 0.0227, 0.7462], ["C", "2i", 0.214, 0.7591, 0.4901], ["C", "2i", 0.2562, 0.1134, 0.9556], ["C", "2i", 0.2677, 0.6258, 0.9753], ["C", "2i", 0.2808, 0.9369, 0.6667], ["C", "2i", 0.4198, 0.7664, 0.5164], ["C", "2i", 0.4417, 0.1416, 0.3858], ["C", "2i", 0.4874, 0.9446, 0.6894], ["H", "2i", -0.014, 0.8418, 0.5482], ["H", "2i", 0.0146, 0.1661, 0.8414], ["H", "2i", 0.0745, 0.3807, 0.2888], ["H", "2i", 0.1105, 0.6878, 0.4123], ["H", "2i", 0.2411, 0.2499, 0.166], ["H", "2i", 0.2417, 0.7162, 0.1381], ["H", "2i", 0.2817, 0.1335, 0.3702], ["H", "2i", 0.4076, 0.5876, 0.0157], ["H", "2i", 0.4287, 0.9923, 0.8892], ["H", "2i", 0.4052, -0.018, 0.2349], ["O", "2i", 0.032, 0.064, 0.7092], ["O", "2i", 0.3343, 0.349, 0.5275], ["O", "2i", 0.3651, 0.1093, 0.0554], ["O", "2i", 0.3863, 0.6371, 0.3364], ["N", "2i", 0.0894, 0.1784, 0.9287], ["N", "2i", 0.3064, 0.0476, 0.8612], ["N", "2i", 0.4955, 0.6784, 0.4362], ["Cl", "2i", 0.2957, 0.5067, 0.7684]], "relaxed_in": "r²SCAN+rVV10", "starting_structure": "a measured one from the Crystallography Open Database"}, "ground_state": {"method": "r²SCAN+rVV10", "program": "our DFT code", "energy_above_hull_meV_per_atom": 328, "magnetic_order": "none"}, "notes_on_the_results": {"notes": ["The remaining notes are on the crystal's structure and ground state.", "Its volume ends 7% smaller than in the measured structure from which it began. The calculation leaves out thermal and zero-point expansion.", "In our tests on crystals of molecules, so narrow a gap in r²SCAN+rVV10 was typically 25 to 40% narrower than HSE06's, which may itself be too narrow."]}, "run_times": {"this_property": ["Our DFT code, r²SCAN+rVV10 single point with Bader charges (64 atoms, 72 k-points): 70 s on 16 vCPUs (Intel Xeon)."]}}